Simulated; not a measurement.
{"formula": "V6CrSi", "space_group": "Pm-3", "property": "Bader charges", "method": {"name": "r²SCAN, with Bader's analysis of the density", "program": "our DFT code", "known_error": "In our tests on over 100 crystals, our DFT code's and VASP's mean charges of an element differed by 0.01 e in the median, and by about 0.3 e at most, in perchlorates, where our DFT code's match a calculation with all the electrons."}, "notes": ["A Bader charge is not an oxidation state: in a salt it's usually smaller, and in an alloy it also counts how the atoms share the space.", "Our own script averages the atoms' charges, and gives any maximum of the density on a bond between two like atoms of a non-metal or metalloid to those atoms.", "Electrons between the atoms, as in an electride, count as an atom's unless the density has a maximum there.", "The remaining notes are on the crystal's structure and ground state.", "r²SCAN puts the magnetic metals Cr, Fe and Co too low in energy beside many of their compounds, so one that has been made can seem unstable, most of all where that element is among its competing phases.", "r²SCAN can give a metal moments that are too large, or that the real one lacks, and can choose the wrong order."], "values": {"mean_charges_e": {"V": 0.38, "Cr": -0.8, "Si": -1.47}, "mean_basin_volumes_Å3": {"V": 11.7, "Cr": 15.1, "Si": 17.9}}, "structure": {"cell": {"a": 4.692}, "sites": [["V", "6f", 0.2471, 0, 0.5], ["Cr", "1a", 0, 0, 0], ["Si", "1b", 0.5, 0.5, 0.5]], "relaxed_in": "r²SCAN", "starting_structure": "a calculated one from the Alexandria database"}, "ground_state": {"method": "r²SCAN", "program": "our DFT code", "energy_above_hull_meV_per_atom": 24, "magnetic_order": "ferrimagnetic"}, "run_times": {"this_property": ["Our DFT code, r²SCAN single point with Bader charges (8 atoms, 864 k-points, spin-polarised): 87 s on 4 vCPUs (AMD EPYC)."]}}